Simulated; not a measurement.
{"material": "amorphous HfSiO₄", "defect": "Zr in place of Hf", "method": "These results are calculated by density functional theory, in the hybrid HSE06 unless a key names another functional. The film is modelled by 6 periodic cells, with no surface, which were chosen from 8 for a low energy, a wide gap and few dangling bonds. First the learned potential PET-MAD-S 1.6 quenched them from the melt at about 70 K/ps, with springs to keep hot anions from pairing. r²SCAN then aged each by keeping whichever of over 100 local disturbances lowered it, and r²SCAN+rVV10 relaxed it to zero stress. Plain r²SCAN then relaxed its atoms once more. Each site is a random Hf atom of a cell. The film only relaxes about the defect, and isn't melted or annealed with it, so an impurity that was there during growth may be bonded otherwise. Our plane-wave PAW DFT code relaxed each charge at fixed volume and spin, first in r²SCAN (500 eV) from distorted starts and from the neighbouring charges' structures, and then in HSE06 (450 eV) from the best of those, at Γ. Spin–orbit coupling and zero-point motion are left out. Charged cells have Kumagai and Oba's correction, and vertical levels that of Gake et al., both in our own code, with the film's dielectric constants from perturbation theory in r²SCAN, at Γ in one to three of its cells.", "known_error": "In our tests, mostly on vacancies, H and main-group guests in oxides and nitrides, a site's thermodynamic level in HSE06 moved by 0.05 eV in VASP at the same structures (root mean square), by 0.2 in a cell four times as large, and by 0.2 with 60% more starts, which moved a mean of six sites by 0.1. Most hardly moved, and a few by 1 eV or more. Those starts moved HSE06's vertical levels by 0.4 eV, and formation energies in both HSE06 and r²SCAN by 0.2, apart from two sites in Si₃N₄. Where we compared them, HSE06's gaps of such cells lay from about 1.5 eV under measured ones (SiO₂ and AlN) to about 1 over (Nb₂O₅), so whether a level near an edge is in a real film's gap isn't settled.", "check_against_measurements": "In HSE06, eleven vertical levels in amorphous oxides were 0.9 eV from measured absorption, photoemission and detrapping energies (root mean square), which misses our bar of 0.6, though an absorption also has the attraction that these leave out. The error in a change was 1.2 eV, against 2.1 for predicting none. HSE06's thermodynamic levels in two silicate glasses failed against redox potentials in melts: under 80% of pairs were in order, and changes were worse than predicting none. A melt compensates each charge and these cells don't, and the errors follow the defect's charge, by about 1 eV for each unit.", "definitions": "A level is the Fermi level at which two relaxed charges are equal in energy, whatever barrier lies between them. A vertical level keeps the atoms of its first charge, and has no attraction between electron and hole. Each method's edges are its own highest filled and lowest empty levels of the same cell with nothing added. They can be tail states, and they and the film's own traps can lie on the miscoordinated atoms that a fast quench leaves. U is the level at which a charge gains an electron less that at which it loses one. It is given only at sites where every carrier is on or beside the defect, and the spin on the Zr changes in both steps with no bond between anions made or broken, so its mean needn't be the difference of the mean levels. A carrier counts as spread if under about half of it lies in a sphere of 15 atoms' volume. So small a cell can't hold a shallow, hydrogen-like state. A state with no unpaired electron is spin-restricted. Each method has its own state of each charge, which is the lowest that it found, except that one with a spread carrier has to be 0.7 eV lower to count, and one with a carrier trapped elsewhere 0.5 eV. Charges that weren't tried can be lower, as the film itself can trap further carriers. A bond is any contact within 0.45 Å of the covalent radii's sum that no third atom bridges at over 80°. Formation energies have the Fermi level at the method's own valence edge, and exchange atoms with ω-Zr and hcp Hf. They leave out what the glass itself gained, where undoing the defect shows a gain. If the Zr held all the change, its formal valence would be the charge plus 4.", "charges_tried": ["+1", "0", "−1"], "sites": 6, "levels": [{"charges": "+1/0", "above_valence_edge_in_hse06_ev": {"mean": 0.64, "standard_deviation": 0.25, "sites": 6}, "below_conduction_edge_in_hse06_ev": {"mean": 5.3, "standard_deviation": 0.31, "sites": 6}, "above_valence_edge_by_site_in_hse06_ev": [0.82, 0.35, 0.4, 0.89, 0.52, 0.88], "above_valence_edge_where_all_carriers_are_on_or_beside_the_defect_in_hse06_ev": {"mean": 0.54, "standard_deviation": 0.24, "sites": 4}, "above_valence_edge_in_r2scan_ev": {"mean": 0.0, "standard_deviation": 0.22, "sites": 6}, "notes_on_hse06": ["At 4 of the 6 sites the spin changes on the atoms beside the Zr, and hardly on the Zr itself.", "At 2 of the 6 sites a carrier lies mainly on the film's atoms beyond the defect's first neighbours at charge +1, in a trap that the film has anyway or that the defect made."]}, {"charges": "0/−1", "above_valence_edge_in_hse06_ev": {"mean": 5.51, "standard_deviation": 0.22, "sites": 6}, "below_conduction_edge_in_hse06_ev": {"mean": 0.43, "standard_deviation": 0.17, "sites": 6}, "above_valence_edge_by_site_in_hse06_ev": [5.29, 5.73, 5.79, 5.26, 5.5, 5.46], "above_valence_edge_where_all_carriers_are_on_or_beside_the_defect_in_hse06_ev": {"mean": 5.51, "standard_deviation": 0.24, "sites": 5}, "above_valence_edge_in_r2scan_ev": {"mean": 4.53, "standard_deviation": 0.17, "sites": 6}, "notes_on_hse06": ["At 1 of the 6 sites a carrier lies mainly on the film's atoms beyond the defect's first neighbours at charge −1, in a trap that the film has anyway or that the defect made."]}], "vertical_levels": [{"from_charge": "+1", "to_charge": "0", "above_valence_edge_in_hse06_ev": {"mean": 2.38, "standard_deviation": 0.52, "sites": 4}, "below_conduction_edge_in_hse06_ev": {"mean": 3.57, "standard_deviation": 0.6, "sites": 4}, "above_valence_edge_by_site_in_hse06_ev": [null, 2.09, 1.96, null, 2.37, 3.11], "notes_on_hse06": ["At 2 of the 6 sites there is no value, as a carrier lay away from the defect, the orbital nearest the gap wasn't the defect's, the changed state wasn't found on it, or a calculation failed. The mean leaves such sites out."]}, {"from_charge": "0", "to_charge": "+1", "above_valence_edge_in_hse06_ev": {"mean": -0.45, "sites": 1}, "below_conduction_edge_in_hse06_ev": {"mean": 6.31, "sites": 1}, "above_valence_edge_by_site_in_hse06_ev": [null, null, null, null, null, -0.45], "notes_on_hse06": ["At 5 of the 6 sites there is no value, as a carrier lay away from the defect, the orbital nearest the gap wasn't the defect's, the changed state wasn't found on it, or a calculation failed. The mean leaves such sites out.", "At 1 of the 6 sites it lies within the valence band."]}, {"from_charge": "0", "to_charge": "−1", "above_valence_edge_in_hse06_ev": {"mean": 6.27, "sites": 1}, "below_conduction_edge_in_hse06_ev": {"mean": -0.34, "sites": 1}, "above_valence_edge_by_site_in_hse06_ev": [null, null, null, 6.27, null, null], "notes_on_hse06": ["At 5 of the 6 sites there is no value, as a carrier lay away from the defect, the orbital nearest the gap wasn't the defect's, the changed state wasn't found on it, or a calculation failed. The mean leaves such sites out.", "At 1 of the 6 sites it lies within the conduction band."]}, {"from_charge": "−1", "to_charge": "0", "above_valence_edge_in_hse06_ev": {"mean": 4.07, "standard_deviation": 0.29, "sites": 5}, "below_conduction_edge_in_hse06_ev": {"mean": 1.88, "standard_deviation": 0.26, "sites": 5}, "above_valence_edge_by_site_in_hse06_ev": [3.59, 4.04, 4.38, 4.13, null, 4.18], "notes_on_hse06": ["At 1 of the 6 sites there is no value, as a carrier lay away from the defect, the orbital nearest the gap wasn't the defect's, the changed state wasn't found on it, or a calculation failed. The mean leaves such sites out."]}], "states_in_hse06": [{"charge": "+1", "sites_by_where_its_carriers_lie": {"on or beside the defect": 4, "some trapped elsewhere in the film": 2}, "sites_where_it_is_the_lowest_of_the_charges_tried_somewhere_in_the_gap": 6, "sites_by_unpaired_electrons": {"1": 6}, "sites_by_element_with_most_spin": {"O": 6}, "the_guests_spin_and_bonds_are_of": "the 4 of these sites with no carrier elsewhere", "spin_on_the_added_Zr_where_the_state_has_unpaired_electrons": {"mean": -0.02, "standard_deviation": 0.01, "sites": 4}, "bonds_of_the_added_Zr": {"O": {"mean_number": 6.2, "mean_length_angstrom": 2.14}}, "formation_energy_in_r2scan_ev": {"mean": 0.15, "standard_deviation": 0.22, "sites": 6}}, {"charge": "0", "sites_where_it_is_the_lowest_of_the_charges_tried_somewhere_in_the_gap": 6, "sites_by_unpaired_electrons": {"0": 6}, "bonds_of_the_added_Zr": {"O": {"mean_number": 5.8, "mean_length_angstrom": 2.12}}, "formation_energy_in_r2scan_ev": {"mean": 0.15, "standard_deviation": 0.05, "sites": 6}}, {"charge": "−1", "sites_by_where_its_carriers_lie": {"on or beside the defect": 5, "some trapped elsewhere in the film": 1}, "sites_where_it_is_the_lowest_of_the_charges_tried_somewhere_in_the_gap": 6, "sites_by_unpaired_electrons": {"1": 6}, "sites_by_element_with_most_spin": {"Zr": 5, "Hf": 1}, "the_guests_spin_and_bonds_are_of": "the 5 of these sites with no carrier elsewhere", "spin_on_the_added_Zr_where_the_state_has_unpaired_electrons": {"mean": 0.42, "standard_deviation": 0.09, "sites": 5}, "bonds_of_the_added_Zr": {"O": {"mean_number": 5.4, "mean_length_angstrom": 2.14}}, "formation_energy_in_r2scan_ev": {"mean": 4.68, "standard_deviation": 0.13, "sites": 6}}], "film": {"cells": 6, "atoms_in_a_cell": {"Hf": 18, "O": 72, "Si": 18}, "atoms_of_all_its_cells_by_number_of_bonds_in_r2scan": {"Hf": {"5": 20, "6": 59, "7": 25, "8": 4}, "O": {"2": 219, "3": 196, "4": 17}, "Si": {"4": 107, "5": 1}}, "density_in_r2scan_rvv10_g_per_cm3": 5.42, "static_dielectric_constant_in_r2scan": 9.19, "electronic_dielectric_constant_in_r2scan": 3.09, "gap_in_hse06_ev": 5.94, "gap_in_r2scan_ev": 4.77, "cells_found_to_trap_one_hole_stably_with_nothing_added_in_hse06": "6 of 6", "level_of_that_hole_above_valence_edge_in_hse06_ev": {"mean": 0.82, "standard_deviation": 0.19, "sites": 6}, "cells_found_to_trap_one_electron_stably_with_nothing_added_in_hse06": "6 of 6", "level_of_that_electron_above_valence_edge_in_hse06_ev": {"mean": 5.36, "standard_deviation": 0.13, "sites": 6}}, "run_times": ["a batch of r²SCAN relaxations in our DFT code, 60 runs (108 atoms): 13 to 865 s each on 16 vCPUs (AMD EPYC).", "a batch of HSE06 relaxations in our DFT code, 32 runs (108 atoms): 41 to 1,090 s each on 16 vCPUs (AMD EPYC).", "a batch of HSE06 single points in our DFT code, 6 runs (108 atoms): 41 to 3,422 s each on 16 vCPUs (AMD EPYC)."]}